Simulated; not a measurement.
{"formula": "C28H20CoN8O12", "space_group": "C2", "property": "orbital make-up of the electronic states", "method": {"name": "r²SCAN+rVV10, with Löwdin's projections of the states", "program": "our DFT code", "known_error": "In our tests on 61 crystals, our DFT code and VASP agreed within 0.05 eV on a centre and 1 point on a share nine times in ten, but another choice of orbitals often changes a share by 10 to 60% of itself, and typically moves a centre by 0.1 eV, or by 0.3 for an early metal's d and 0.7 for a metal's p."}, "notes": ["Our DFT code projects the states on free atoms' orbitals, made orthogonal by Löwdin's method, and our own script averages over energy, so counts and shares are approximate.", "A shell's centre is the mean energy of the middle 80% of its filled states, over all its element's atoms, and its marks are the means around their 10% and 90% points. Its count includes its share of the bonds, so a formally empty shell has one too.", "Energies are from the valence-band top, and states are counted down to −12 eV. A shell may have gaps between its marks, so its centre is a mean and needn't be a level. Weight in a distant band can pull a mark far out, and the centre too.", "The shares of the highest filled and the lowest empty state are means over any states that are degenerate with them. Those within 0.3 eV can differ, since a flatter band nearby can outweigh that state.", "The rest of the states lies in shells that aren't named, such as most elements' outer s, or in no orbital, as between the atoms. Most metals' empty p shells aren't projected on, so their neighbours' counts and shares take in part of that weight.", "The remaining notes are on the crystal's structure and ground state.", "Without a U, the gap in r²SCAN+rVV10 of a compound with moments on an open d shell can be several times too narrow.", "r²SCAN+rVV10 can choose the wrong magnetic order, or give one to a crystal that really has none."], "caution": "Some of these results are doubtful; see the notes after them.", "structure": {"cell": {"a": 21.456, "b": 6.297, "c": 10.77, "beta": 104.29}, "sites": [["Co", "2a", 0, -0.0039, 0], ["C", "4c", 0.0176, 0.4742, 0.4536], ["C", "4c", 0.0172, 0.8545, 0.4534], ["C", "4c", 0.0353, 0.6638, 0.4061], ["C", "4c", 0.0377, 0.3728, 0.1568], ["C", "4c", 0.0724, 0.6744, 0.3041], ["C", "4c", 0.0821, 0.812, 0.9138], ["C", "4c", 0.1228, 0.1754, 0.1966], ["C", "4c", 0.1363, 0.3463, 0.2769], ["C", "4c", 0.1257, 0.6956, 0.8493], ["C", "4c", 0.1385, 0.7858, 0.7404], ["C", "4c", 0.1521, 0.4997, 0.8933], ["C", "4c", 0.1775, 0.6786, 0.6767], ["C", "4c", 0.191, 0.3984, 0.8259], ["C", "4c", 0.2046, 0.4823, 0.7164], ["O", "4c", 0.055, 0.9787, 0.8616], ["O", "4c", 0.0705, 0.7393, 0.0149], ["O", "4c", 0.1676, 0.9557, 0.5331], ["O", "4c", 0.2047, 0.1151, 0.9659], ["O", "4c", 0.2204, 0.6771, 0.5], ["O", "4c", 0.241, 0.6156, 0.1791], ["N", "4c", 0.0609, 0.1939, 0.122], ["N", "4c", 0.0818, 0.4704, 0.2493], ["N", "4c", 0.1896, 0.7784, 0.5621], ["N", "4c", 0.2204, 0.1948, 0.8745], ["H", "4c", 0.0094, 0.4375, 0.8847], ["H", "4c", 0.0312, 0.3249, 0.4178], ["H", "4c", 0.0304, 1.0027, 0.4157], ["H", "4c", 0.0469, 0.7768, 0.2263], ["H", "4c", 0.1196, 0.7466, 0.3404], ["H", "4c", 0.1175, 0.9372, 0.706], ["H", "4c", 0.1527, 0.0419, 0.1866], ["H", "4c", 0.1433, 0.4286, 0.9789], ["H", "4c", 0.1783, 0.3925, 0.3492], ["H", "4c", 0.2344, 0.399, 0.6646]], "relaxed_in": "r²SCAN+rVV10", "starting_structure": "a measured one from the Crystallography Open Database"}, "values": {"filled_shells": {"Co 3d": {"electrons_per_atom": 7.2, "centre_eV": -1.8, "lower_mark_eV": -4.8, "upper_mark_eV": -0.1}, "C 2p": {"electrons_per_atom": 2.6, "centre_eV": -6.09, "lower_mark_eV": -10.0, "upper_mark_eV": -2.3}, "O 2p": {"electrons_per_atom": 4.4, "centre_eV": -4.74, "lower_mark_eV": -9.5, "upper_mark_eV": -2.5}, "N 2p": {"electrons_per_atom": 2.6, "centre_eV": -7.28, "lower_mark_eV": -10.6, "upper_mark_eV": -2.8}, "H 1s": {"electrons_per_atom": 0.7, "centre_eV": -7.16, "lower_mark_eV": -10.5, "upper_mark_eV": -4.7}}, "shares_within_0.3_eV_of_the_valence_band_top_percent": {"Co 3d": 91, "C 2p": 4, "N 2p": 2, "O 2p": 1, "the rest": 2}, "shares_within_0.3_eV_of_the_conduction_band_bottom_percent": {"O 2p": 42, "C 2p": 31, "N 2p": 25, "the rest": 2}, "shares_of_the_highest_filled_state_percent": {"Co 3d": 88, "C 2p": 5, "N 2p": 3, "O 2p": 2, "the rest": 2}, "shares_of_the_lowest_empty_state_percent": {"O 2p": 39, "C 2p": 35, "N 2p": 24, "the rest": 2}, "other_spins_edge_below_the_valence_band_top_eV": 0.55, "other_spins_edge_above_the_conduction_band_bottom_eV": 0.01, "top_and_bottom_have_opposite_spins": false}, "ground_state": {"method": "r²SCAN+rVV10", "program": "our DFT code", "energy_above_hull_meV_per_atom": 407, "magnetic_order": "ferromagnetic", "kind_of_order_is_decided_in_this_method": false}, "notes_on_the_results": {"notes": ["What a shell has below the lowest energy that is counted, as in the 2s bands of N, O and F, is left out, so its count can be short. That limit may run through a band here, so the marks and centres of C 2p, N 2p and H 1s may depend on it.", "The remaining notes are on the crystal's structure and ground state.", "Its volume ends 8% smaller than in the measured structure from which it began. The calculation leaves out thermal and zero-point expansion.", "The magnetic order is undecided, since the lowest states are too close to rank with confidence."]}, "run_times": {"this_property": ["Our DFT code, r²SCAN+rVV10 single point with density of states (69 atoms, 75 k-points, 486-point k-mesh for the density of states, spin-polarised): 14 min on 16 vCPUs (AMD EPYC)."]}}